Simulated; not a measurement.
{"formula": "NaIn2AcBr6", "space_group": "R3", "property": "relaxed structure and formation energy", "method": {"name": "r²SCAN+rVV10", "program": "dft", "known_error": "On compounds with a large volume per atom in our tests, it missed measured formation enthalpies by 0.06 eV per atom and volumes by 1.7% on average."}, "notes": ["A learned potential took the relaxation's first steps, and DFT finished it. No distortion of lower symmetry was looked for, except any that an order of spins or orbitals brings, so the crystal may be unstable against one.", "The values with spin–orbit coupling rest on a further run, with no atom moved. All the others leave it out.", "The hull is built from a list of measured and predicted phases of these elements, in the same method. Most of those were relaxed by a learned potential and then loosely by DFT, which in a few left the potential's cell as it was.", "A label such as In1 counts that element's sites, in the structure's order.", "The formation energy is relative to bcc Na, fcc In, fcc Ac and solid Br₂.", "Our list of phases has no other structure of this formula, so none was compared.", "Actinium has no stable isotope, so this crystal is radioactive.", "The gap of a halide in r²SCAN+rVV10 is typically 25 to 35% too narrow, by our tests."], "structure": {"cell": {"a": 8.098, "c": 19.286}, "sites": [["Na", "3a", 0, 0, 0], ["In", "3a", 0, 0, 0.2195], ["In", "3a", 0, 0, 0.7251], ["Ac", "3a", 0, 0, 0.5038], ["Br", "9b", 0.0284, 0.6155, 0.7648], ["Br", "9b", 0.0227, 0.4047, 0.2707]], "relaxed_in": "r²SCAN+rVV10", "before_relaxation": {"source": "a calculated one from the Alexandria database", "space_group": "R3", "cell": {"a": 8.124, "c": 20.728}, "sites": [["Na", "3a", 0, 0, 0], ["In", "3a", 0, 0, 0.2075], ["In", "3a", 0, 0, 0.7108], ["Ac", "3a", 0, 0, 0.5042], ["Br", "9b", 0.0179, 0.6137, 0.7632], ["Br", "9b", 0.0227, 0.4007, 0.2648]]}}, "values": {"formation_energy_eV_per_atom": -1.52, "energy_above_hull_meV_per_atom": 94, "cohesive_energy_eV_per_atom": 3.44, "band_gap_eV": 3.63, "gap_is_direct": false, "least_direct_gap_eV": 3.68, "density_g_per_cm3": 4.36, "volume_Å3_per_atom": 36.51, "magnetic_order": "none", "formation_energy_with_spin_orbit_eV_per_atom": -1.513, "band_gap_with_spin_orbit_eV": 3.6, "least_direct_gap_with_spin_orbit_eV": 3.64, "dimensions_of_bonding": 3, "is_polar": true, "nearest_neighbours_Å": {"Na–Br": 2.91, "Ac–Br": 3.01, "In–Br": 3.27}, "neighbours": {"Na": "6 Br (3 at 2.91 and 3 at 2.97 Å) [NaBr₆ octahedron, angles 84 to 104°]", "In1": "6 Br (3 at 3.27 and 3 at 3.34 Å)", "In2": "6 Br (3 at 3.31 and 3 at 3.32 Å)", "Ac": "6 Br (3 at 3.01 and 3 at 3.04 Å) [AcBr₆ octahedron, angles 84 to 100°]", "Br1": "1 Na at 2.97 Å, 1 Ac at 3.01 Å and 2 In at 3.27 and 3.32 Å", "Br2": "1 Na at 2.91 Å, 1 Ac at 3.04 Å and 2 In at 3.31 and 3.34 Å"}, "lowest_mixture_of_other_formulas": [{"formula": "AcBr3", "space_group": "P6_3/m", "share_of_atoms": 0.4, "formation_energy_eV_per_atom": -2.394, "structure_is_from": "the Materials Project"}, {"formula": "InBr", "space_group": "Cmcm", "share_of_atoms": 0.4, "formation_energy_eV_per_atom": -0.741, "structure_is_from": "the Materials Project"}, {"formula": "NaBr", "space_group": "Fm-3m", "share_of_atoms": 0.2, "formation_energy_eV_per_atom": -1.8, "structure_is_from": "the Materials Project"}], "energy_above_that_mixture_meV_per_atom": 94}, "notes_on_the_results": {"notes": ["Through its 6 Br, Na shares a face with 1 In, edges with 3 In, and corners with 3 In and 6 Ac. Through its 6 Br, In1 shares a face with 1 Na, edges with 3 Ac, and corners with 3 Na and 6 In (In–Br–In 117 to 119°). Through its 6 Br, In2 shares a face with 1 Ac, edges with 3 Na, and corners with 6 In (In–Br–In 117 to 119°) and 3 Ac. Through its 6 Br, Ac shares a face with 1 In, edges with 3 In, and corners with 6 Na and 3 In.", "No moments survive from a start with parallel spins.", "The band gap is indirect, from a point near k = (0, 0, 1) to the zone-boundary point k = (0, 0, 1.5). At their nearest, the two edges' k-points lie 0.16 Å⁻¹ apart. The least direct gap lies at a point near k = (0.04, 0.04, 1.39). Here k is in the reciprocal axes of the conventional cell."]}, "run_times": {"relaxation_and_ground_state": ["The learned potential PET-MAD, first guess at the structure, which DFT may not use (10 atoms): 14 s on 4 vCPUs (Intel Xeon).", "r²SCAN+rVV10 single point, 2 runs (10 atoms): 48 s (16 k-points) and 2.1 min (3×3×3 k-mesh, spin-polarised) on 4 vCPUs (Intel Xeon).", "r²SCAN+rVV10 relaxation (10 atoms, 3×3×3 k-mesh, 13 steps): 9.5 min on 4 vCPUs (Intel Xeon).", "r²SCAN+rVV10 relaxation (10 atoms, 5×5×5 k-mesh, 2 steps): 35 s on 16 vCPUs (Intel Xeon).", "r²SCAN+rVV10 single point with band energies (10 atoms, 3×3×3 k-mesh, bands at 48 k-points): 35 s on 16 vCPUs (Intel Xeon).", "r²SCAN+rVV10 single point with band energies (10 atoms, 3×3×3 k-mesh, bands at 25 k-points): 63 s on 4 vCPUs (Intel Xeon).", "r²SCAN+rVV10+SOC single point with band energies (10 atoms, 16 k-points, bands at 10 k-points): 48 s on 16 vCPUs (Intel Xeon).", "Together these used 86 vCPU-minutes."]}}